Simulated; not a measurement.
{"formula": "Y2RuAu", "space_group": "P4/mmm", "property": "Bader charges", "method": {"name": "r²SCAN, with Bader's analysis of the density", "program": "our DFT code", "known_error": "In our tests on over 100 crystals, our DFT code's and VASP's mean charges of an element differed by 0.01 e in the median, and by about 0.3 e at most, in perchlorates, where our DFT code's match a calculation with all the electrons."}, "notes": ["A Bader charge is not an oxidation state: in a salt it's usually smaller, and in an alloy it also counts how the atoms share the space.", "Our own script averages the atoms' charges, and gives any maximum of the density on a bond between two like atoms of a non-metal or metalloid to those atoms.", "Electrons between the atoms, as in an electride, count as an atom's unless the density has a maximum there.", "The values leave out spin–orbit coupling."], "caution": "The crystal's structure or ground state is in some doubt; see the notes after the results.", "structure": {"cell": {"a": 4.921, "c": 3.506}, "sites": [["Y", "2e", 0, 0.5, 0.5], ["Ru", "1a", 0, 0, 0], ["Au", "1c", 0.5, 0.5, 0]], "relaxed_in": "r²SCAN", "starting_structure": "a calculated one from the Alexandria database"}, "values": {"mean_charges_e": {"Y": 1.62, "Ru": -1.62, "Au": -1.63}, "mean_basin_volumes_Å3": {"Y": 14.9, "Ru": 27.2, "Au": 27.8}}, "ground_state": {"method": "r²SCAN", "program": "our DFT code", "energy_above_hull_meV_per_atom": 67, "magnetic_order": "none"}, "notes_on_the_results": {"notes": ["The remaining notes are on the crystal's structure and ground state.", "The crystal lies 67 meV per atom above another structure of this formula, one from Alexandria in space group P4/mmm too but with its atoms arranged differently."]}, "run_times": {"this_property": ["Our DFT code, r²SCAN single point with Bader charges (4 atoms, 2,560 k-points): 30 s on 4 vCPUs (Intel Xeon)."]}}